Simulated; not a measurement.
{"formula": "Lu3As2Se", "space_group": "P-3m1", "property": "electric field gradients and quadrupole couplings", "method": {"name": "r²SCAN", "program": "dft", "known_error": "In our tests on 74 crystals, 83 quadrupole couplings of various elements lay typically 10% from the measured ones, and within 25% four times in five, though small ones can be far off."}, "notes": ["The gradients are for atoms at rest. Vzz is the tensor's principal value of largest size. A coupling is the size of eQVzz/h, for the isotope's tabulated quadrupole moment Q (Stone, IAEA, INDC(NDS)-0833, 2021). A site's number counts its element's sites in the structure's order.", "Spin–orbit coupling is left out, which can move the gradients at and beside Lu. In our tests it moved some heavy elements' by next to nothing, and Bi's in Bi₂Se₃ by over half."], "caution": "Some of these results are doubtful; see the notes after them.", "values": {"sites": {"Lu1": {"Vzz_1e21_V_per_m2": -0.48, "asymmetry": 0.0, "isotope": "175Lu", "quadrupole_coupling_size_MHz": 40.9, "highest_NQR_line_MHz": 8.76}, "Lu2": {"Vzz_1e21_V_per_m2": 2.59, "asymmetry": 0.0, "isotope": "175Lu", "quadrupole_coupling_size_MHz": 218, "highest_NQR_line_MHz": 46.8}, "As": {"Vzz_1e21_V_per_m2": 1.15, "asymmetry": 0.0, "Vzz_axis": "along c", "isotope": "75As", "quadrupole_coupling_size_MHz": 8.63, "highest_NQR_line_MHz": 4.31}, "Se": {"Vzz_1e21_V_per_m2": -1.28, "asymmetry": 0.0}}}, "structure": {"cell": {"a": 4, "c": 9.819}, "sites": [["Lu", "1a", 0, 0, 0], ["Lu", "2d", "1/3", "2/3", 0.3206], ["As", "2d", "1/3", "2/3", 0.8333], ["Se", "1b", 0, 0, 0.5]], "relaxed_in": "r²SCAN", "starting_structure": "a calculated one from the Open Quantum Materials Database"}, "ground_state": {"method": "r²SCAN", "program": "dft", "energy_above_hull_meV_per_atom": 9, "magnetic_order": "none"}, "notes_on_the_results": {"notes": ["By Löwdin's projections, As's p orbital along the axis of Vzz holds 1.34 electrons, and the two across it 1.34 each on average. These counts move charge from anions to cations, so they compare only between sites with like neighbours, and to about 0.03 electron. In our tests an imbalance of under 0.2 electron followed the gradient poorly.", "At Lu1, Lu2 and Se, a coarser mesh of k-points may change the gradient by up to a quarter, or by 0.04 × 10²¹ V/m² where it is small.", "The remaining notes are on the crystal's structure and ground state.", "The crystal lies 9 meV per atom above another structure of this formula, one built by analogy with a form of Tm₃As₂Se, in space group Immm."]}, "run_times": {"this_property": ["r²SCAN single point with electric field gradients (6 atoms, 3,087 k-points): 32 s on 16 vCPUs (Intel Xeon).", "r²SCAN single point with electric field gradients (6 atoms, 1,701 k-points): 19 s on 4 vCPUs (AMD EPYC).", "r²SCAN single point (6 atoms, 576 k-points): 14 s on 4 vCPUs (AMD EPYC).", "Together these used 11 vCPU-minutes."]}}